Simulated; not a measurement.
{"formula": "Y2O3", "space_group": "Ia-3", "property": "point defect", "of": {"defect": "interstitial O"}, "method": {"name": "HSE06 supercell at one k-point, with the atoms relaxed from where r²SCAN left them after a search in PBEsol, and corrected for its size, with r²SCAN's changes of energy in a larger supercell of 160 atoms", "program": "VASP 6.6.1, with our DFT code for the band gap and the permittivities, and pydefect 0.10.1 for the correction", "known_error": "This sort of defect wasn't checked systematically, but donors' levels deeper than 0.1 eV were 0.3 eV from measured ones on average, and anion vacancies' 0.5 eV; those tests had no larger supercell and no relaxation in the hybrid."}, "notes": ["Each charge's spin was chosen in PBEsol, at a k-point that splits degenerate levels, so a higher one may be the true one. Only its likeliest places were calculated, so a lower one may have been missed. Only the nearest neighbours are listed, so longer bonds may be left out.", "The remaining notes are on the crystal's structure and ground state.", "The gap in r²SCAN is typically 20 to 30% too narrow, by our tests."], "caution": "Some of these results are doubtful; see the notes after them.", "values": {"host_band_gap_eV": 5.65, "stable_charges": [1, 0, -2], "further_charges_may_be_stable": true, "transition_levels": [{"charges": "+1/0", "above_valence_band_eV": 0.74, "below_conduction_band_eV": 4.91}, {"charges": "0/-2", "above_valence_band_eV": 2.02, "below_conduction_band_eV": 3.63}]}, "structure": {"cell": {"a": 10.61}, "sites": [["Y", "8a", 0, 0, 0], ["Y", "24d", 0.2826, 0, 0.25], ["O", "48e", 0.0983, 0.1408, 0.6299]], "relaxed_in": "r²SCAN", "starting_structure": "a measured one from the Crystallography Open Database"}, "ground_state": {"method": "r²SCAN", "program": "our DFT code", "energy_above_hull_meV_per_atom": 0, "magnetic_order": "none"}, "notes_on_the_results": {"notes": ["Charges from +2 to −2 were calculated, in a supercell of 80 atoms whose images lie 10.6 Å apart. There, at one mean-value k-point, away from Γ, VASP relaxed 20 defect structures with PBEsol, and then, with r²SCAN, the best at each charge that the defect held. A relaxation stops, often at its first step in the second functional, once it is predicted to gain under 4 meV more in the first or 8 meV in the second, and that gain is counted. One that runs out of steps may have up to 50 meV left. The size correction (after Kumagai and Oba) uses a static permittivity of 12.8.", "VASP then relaxed the perfect cell and five of the defect's structures in HSE06, on the same lattice. The perfect cell's atoms moved by up to 0.01 Å, which gained 0.01 eV, and the defect's structures were given the same moves beforehand. The valence-band top is the perfect cell's highest level, moved by r²SCAN's step from its k-point to the true top, and the gap of 5.7 eV is HSE06's by our DFT code.", "With r²SCAN, VASP also relaxed the states that are stable or nearly so in a larger supercell, of 160 atoms whose images lie 15.0 Å apart, and corrected them likewise. That changed their energies by +0.01 eV at +1, −0.01 eV at 0, −0.09 eV at −1 and −0.13 eV at −2. HSE06 wasn't run in that cell, and its energies at those charges are given the same changes.", "As the Fermi level rises through the gap, the defect's charge goes from +1 to 0, then −2. (+1/0) lies 0.74 eV above the valence-band top and 4.91 eV below the conduction-band bottom. (0/−2) lies 2.02 eV above the valence-band top and 3.63 eV below the conduction-band bottom. It takes more than one electron at once (negative U), and there the charge −1 lies 0.38 eV higher.", "Counting from the valence-band top, the study from r²SCAN's energies, in the same gap, has (+1/0) at 0.78 eV; (0/−2) at 1.93 eV.", "At a charge of −2, it has 4 Y at 2.21 Å and 6 O at 2.62 to 2.67 Å. At a charge of 0, it has 1 O at 1.46 Å. At a charge of +1, with one unpaired electron and 86% of the atoms' spin on two O, it has 1 O at 1.32 Å.", "At a charge of +2 the run of a structure that isn't among the stable ones in r²SCAN didn't finish soundly, and is left out.", "The defect's own relaxation in HSE06 gained 0.27 eV at +1, 0.04 eV at 0, 0.02 eV at −1 and 0.01 eV at −2.", "The following capture's numbers are only for information, and aren't settled, since one of its two states isn't counted as stable. At a charge of 0 the defect can capture an electron from the conduction-band bottom, which frees 3.26 eV. Its luminescence isn't settled, since with the atoms held the charge of −1 didn't stay on the defect, so these numbers are only for information. The atoms then rearrange, by 21.5 amu^½ Å in mass-weighted distance, and give 3.71 eV to phonons, which is more than that, so it gives off no light. Of that relaxation, 0.17 eV is the correction for the cell's size, mostly for the ions' polarisation beyond it. The motion and its forces are only those within the cell. An atom moves by 1.5 Å or more, so that distance is too long if a like site lies nearer. By the forces that set off that motion, the phonons' mean energy is 9 meV, and so the Huang–Rhys factor is 408. The two states' parabolas cross 0.01 eV up, which is the classical barrier to capture without light. Any error in HSE06's gap passes into these energies. This capture is at the level (0/−1), 2.39 eV above the valence-band top and 3.26 eV below the conduction-band bottom. That isn't among the levels above, since the state at a charge of −1 misses being stable by 0.38 eV where it comes nearest. In that state, with one unpaired electron and 63% of the atoms' spin on one O, it has 4 Y at 2.27 to 2.46 Å and 6 O at 2.34 to 2.68 Å.", "HSE06 often makes so wide a gap too narrow, by a few tenths of an eV or, in the widest, by over 2 eV, so levels may lie further from one edge or both than is given, and one just inside the true gap may be missed.", "The remaining notes are on the crystal's structure and ground state.", "Only estimates put some other structures of this formula higher, so one may still be lower. They rest partly on a stored DFT result in ABINIT's r²SCAN, shifted by a fit to the scale of our DFT code's r²SCAN, and partly on structures that a learned potential relaxed, and DFT didn't."]}, "run_times": {"this_property": ["Our DFT code, r²SCAN single point (40 atoms, 3×3×3 k-mesh): 11 s on 4 vCPUs (Intel Xeon 6975P-C).", "Our DFT code, HSE06 single point with band energies (40 atoms, 2×2×2 k-mesh, bands at 2 k-points): 1.7 min on 16 vCPUs (AMD EPYC).", "Our DFT code, r²SCAN single point with band energies (40 atoms, 32 k-points, bands at 4 k-points): 79 s on 4 vCPUs (AMD EPYC 7R43).", "Our DFT code, r²SCAN DFPT Γ-point phonons, permittivity and Born charges with their ground state (40 atoms, 3×3×3 k-mesh, further k-points of its own for the field's response): 6 s on one H100 GPU.", "pydefect, finite-size charge corrections, 25 runs: 2 to 3 s each on 4 vCPUs, summing to 54 s.", "Its runs, timed or not, include those on the perfect crystal, and the semilocal search for the defect's structures."]}}